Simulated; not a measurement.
{"formula": "Cd2Pt3O8", "space_group": "R-3m", "property": "spin–orbit splittings at the band edges", "method": {"name": "r²SCAN with spin–orbit coupling", "program": "dft", "known_error": "In our tests on 11 semiconductors with no atom heavier than tellurium, r²SCAN's split-off energies were typically 5% under the measured ones (in Carrier and Wei, arXiv:cond-mat/0403409), while its gaps are usually too narrow, and its spin splittings have had only one test against measurement (Sakano et al., arXiv:1205.3005)."}, "notes": ["The bands, and so the gap, were made self-consistent with spin–orbit coupling, with no atom moved.", "The crystal has an inversion, which with time reversal keeps every level twofold, so no band's spins are split.", "Coordinates of k are in the reciprocal axes of the conventional cell.", "The remaining notes are on the crystal's structure and ground state.", "The gap of an oxide of Zn, Cd, In or tetravalent Sn in r²SCAN is often half the real one."], "values": {"r²SCAN_gap_without_the_coupling_eV": 1.96, "r²SCAN_gap_with_the_coupling_eV": 1.99, "valence_top_at": "near k = (0.5, 0, 0.25)", "conduction_bottom_at": "near k = (0, 0.4, 0.07)", "valence_spin_splitting_meV": 0, "valence_spin_splitting_coefficient_α_eV_Å": 0, "conduction_spin_splitting_meV": 0, "conduction_spin_splitting_coefficient_α_eV_Å": 0}, "structure": {"cell": {"a": 6.175, "c": 15.235}, "sites": [["Cd", "6c", 0, 0, 0.3571], ["Pt", "9d", 0.5, 0, 0.5], ["O", "6c", 0, 0, 0.1034], ["O", "18h", 0.1481, 0.8519, 0.2394]], "relaxed_in": "r²SCAN", "starting_structure": "a guess, made by putting other elements into another crystal's structure, and relaxing or resizing it with learned potentials"}, "ground_state": {"method": "r²SCAN", "program": "dft", "energy_above_hull_meV_per_atom": 0, "magnetic_order": "none"}, "notes_on_the_results": {"notes": ["Without the coupling, neither edge is a threefold level that lies clear of the other bands, so no split-off energy is given."]}, "run_times": {"this_property": ["r²SCAN+SOC single point with band energies (13 atoms, 4×4×4 k-mesh, with a search for the band edges over many further k-points): 6 s on 16 vCPUs (AMD EPYC)."]}}